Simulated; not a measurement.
{"formula": "ScSbTe3", "space_group": "Pnma", "property": "Seebeck coefficient against doping and temperature", "of": {"carriers": "electrons"}, "method": {"name": "Boltzmann equation at a constant relaxation time, on r²SCAN's bands with spin–orbit coupling and without rVV10", "program": "The DFT code and BoltzTraP2 26.3.1", "known_error": "In our tests on 18 doped crystals with gaps under 1 eV in r²SCAN, it missed 76 measured coefficients by 24 μV/K in the median, and nine in ten by under 100. Our checks add no k-points between the lines that a note describes, so a value can occasionally be off by several times what they show, above all where many bands cross near an edge, as in a supercell."}, "notes": ["Each mass is that of one parabolic band with as many electrons and the same conductivity or Seebeck coefficient. Those are of the electrons alone, and count the undoped crystal's own among them.", "The values without an axis are for grains of all orientations side by side.", "While one sign of carrier conducts, the coefficient depends on how the relaxation time changes with energy, and not on its length. The second set of values has scattering in proportion to the density of states, which in doped crystals missed measurements by more, nearly always falling short, and sometimes had the wrong sign.", "The highest power factor is sought among the dopings of 10¹⁷ to 10²¹ per cm³ that give the coefficient the carriers' own sign, and leave the Fermi level within 0.5 eV of the gap.", "Doping only moves the Fermi level in the static crystal's bands, which is crude at 10²¹ per cm³. Phonon drag and polarons are left out, and whether the crystal can be so doped or so heated isn't calculated.", "The remaining notes are on the crystal's structure and ground state.", "Without spin–orbit coupling, a narrow gap in r²SCAN+rVV10 of a compound of Sb, Te, Hg or Tl can be too wide as well as too narrow.", "With spin–orbit coupling a gap in r²SCAN+rVV10 is usually too narrow, so it needn't be nearer the real one than the gap without."], "caution": "Some of these results are doubtful; see the notes after them.", "values": {"net_doping_per_cm3": [1e+18, 1e+19, 1e+20, 1e+21], "seebeck_coefficient_microvolt_per_K": {"300 K": [-519, -322, -136, -24], "600 K": [-577, -395, -201, -56], "900 K": [-139, -396, -251, -89]}, "seebeck_coefficient_with_scattering_by_density_of_states_microvolt_per_K": {"300 K": [-478, -282, -104, 30], "600 K": [-536, -353, -159, 16], "900 K": [-148, -354, -198, -14]}, "seebeck_coefficient_by_axis_microvolt_per_K": {"a": {"300 K": [-522, -324, -125, -102], "600 K": [-565, -396, -205, -129], "900 K": [-82, -407, -282, -145]}, "b": {"300 K": [-526, -329, -144, -11], "600 K": [-585, -401, -206, -35], "900 K": [-140, -395, -246, -67]}, "c": {"300 K": [-494, -298, -112, null], "600 K": [-550, -367, -174, -110], "900 K": [-181, -396, -249, -142]}}, "conductivity_over_relaxation_time_1e18_per_ohm_m_s": {"300 K": [0.041, 0.41, 3.9, 19], "600 K": [0.035, 0.34, 3.2, 18], "900 K": [0.11, 0.28, 2.5, 15]}, "conductivity_over_relaxation_time_by_axis_1e18_per_ohm_m_s": {"a": {"300 K": [0.013, 0.13, 1.2, 5.7], "600 K": [0.011, 0.1, 0.96, 6.8], "900 K": [0.043, 0.094, 0.81, 6.5]}, "b": {"300 K": [0.084, 0.84, 8.3, 47], "600 K": [0.076, 0.74, 7.1, 40], "900 K": [0.25, 0.62, 5.5, 32]}, "c": {"300 K": [0.026, 0.25, 2.1, 4.4], "600 K": [0.018, 0.17, 1.5, 6.2], "900 K": [0.051, 0.13, 1.1, 6.7]}}, "undoped_seebeck_coefficient_microvolt_per_K": {"300 K": -85, "600 K": -88, "900 K": -36}, "undoped_seebeck_coefficient_with_scattering_by_density_of_states_microvolt_per_K": {"300 K": 57, "600 K": -108, "900 K": -58}, "undoped_seebeck_coefficient_by_axis_microvolt_per_K": {"a": {"300 K": 537, "600 K": 142, "900 K": 22}, "b": {"300 K": -250, "600 K": -133, "900 K": -36}, "c": {"300 K": -150, "600 K": -103, "900 K": -86}}, "undoped_conductivity_over_relaxation_time_1e18_per_ohm_m_s": {"300 K": 2.7e-06, "600 K": 0.0068, "900 K": 0.11}, "undoped_conductivity_over_relaxation_time_by_axis_1e18_per_ohm_m_s": {"a": {"300 K": 1.5e-06, "600 K": 0.003, "900 K": 0.043}, "b": {"300 K": 5e-06, "600 K": 0.014, "900 K": 0.24}, "c": {"300 K": 1.6e-06, "600 K": 0.0034, "900 K": 0.048}}, "undoped_carriers_of_each_sign_per_cm3": {"300 K": 35000000000000.0, "600 K": 1.1e+17, "900 K": 2.3e+18}, "fermi_level_above_the_conduction_band_bottom_eV": {"300 K": [-0.09, -0.03, 0.05, 0.25], "600 K": [-0.24, -0.12, 0.01, 0.23], "900 K": [-0.34, -0.24, -0.05, 0.19]}, "conductivity_mass_in_electron_masses": {"300 K": [0.69, 0.69, 0.73, 1.5], "600 K": [0.83, 0.83, 0.88, 1.6], "900 K": [1.1, 1.1, 1.2, 1.9]}, "seebeck_mass_in_electron_masses": {"300 K": [1.2, 1.2, 1.1, 0.79], "600 K": [1.1, 1.1, 1.0, 0.95], "900 K": [1.1, 1.1, 1.1, 1.0]}, "highest_power_factor_over_relaxation_time_1e10_W_per_m_K2_s": {"300 K": 7.4, "600 K": 13, "900 K": 18}, "doping_at_that_power_factor_per_cm3": {"300 K": 7e+19, "600 K": 1e+20, "900 K": 3e+20}, "seebeck_coefficient_at_that_power_factor_microvolt_per_K": {"300 K": -159, "600 K": -174, "900 K": -178}, "gap_of_these_bands_eV": 0.71}, "structure": {"cell": {"a": 10.54, "b": 4.187, "c": 14.708}, "sites": [["Sc", "4c", 0.1518, 0.25, 0.0357], ["Sb", "4c", 0.047, 0.25, 0.6447], ["Te", "4c", 0.1666, 0.25, 0.4688], ["Te", "4c", 0.2885, 0.25, 0.2102], ["Te", "4c", 0.4944, 0.25, 0.6212]], "relaxed_in": "r²SCAN+rVV10", "starting_structure": "a calculated one from the Alexandria database"}, "ground_state": {"method": "r²SCAN+rVV10", "program": "dft", "energy_above_hull_meV_per_atom": 21, "magnetic_order": "none"}, "notes_on_the_results": {"notes": ["The undoped crystal's own electrons and holes change the coefficient by 10 μV/K or more up to 10¹⁸ per cm³ at 600 K and up to 10¹⁹ at 900 K, and the second set's often at heavier doping and lower temperature too. Those values hang on the gap, and on giving electrons and holes the same relaxation time. r²SCAN usually makes a gap too narrow. HSE06 gives these bands a gap of 0.95 eV.", "The bands have a gap of 0.71 eV, against a gap of 0.88 eV without spin–orbit coupling.", "The sums count the calculated bands' states within 1.2 eV of the band edges, with BoltzTraP2's limit on the Fermi function's argument (fd._FD_XMAX) set to 60. For the second set, our script finds the mean squared velocity at each energy in bins of 0.005 meV, on up to eight randomly shifted k-meshes.", "BoltzTraP2 interpolated the bands from 422 k-points that symmetry leaves distinct, and misses further points near the edges by about 1 meV. The crystal's lattice planes lie up to 14.7 Å apart, so each k-point near a band edge was put on a line of 16 across the zone, at right angles to those planes. As a check, the sums were repeated with lines of half as many, and with a Fourier series that is smoother from one line to the next, each time with other random shifts. That changes the given tables of Seebeck coefficients and conductivities by 4% or less, with a coefficient's size taken as at least 86 μV/K and at most 500. Any that it changes by over 5%, or doesn't give, is null, as is an axis's coefficient wherever its conductivity is. So is any mass or power factor that rests on one, or itself changes by over 10%, or whose best doping isn't settled.", "The undoped values hang on the gap, and the coefficient above all on the assumption that electrons and holes have the same relaxation time. At 300 K the two sets disagree even in its sign, so the bands alone don't settle it. At 300 K they hold only for a perfect crystal, since a real one's defects can outnumber so few carriers.", "The remaining notes are on the crystal's structure and ground state.", "The ground state's band edges weren't searched for again with spin–orbit coupling, so its gap with that may be too wide."]}, "run_times": {"this_property": ["r²SCAN single point, 2 runs (20 atoms): 11 s (16 k-points) and 35 s (60 k-points) on 4 vCPUs.", "r²SCAN single point with band energies, 2 runs (20 atoms, 48 k-points): 9 s (bands at 12 k-points) and 27 s (bands at 75 k-points) on 16 vCPUs (AMD EPYC).", "r²SCAN+SOC single point with band energies, 4 runs (20 atoms, 36 k-points): from 32 s (bands at 4 k-points) to 1.8 min (bands at 72 k-points) on 16 vCPUs (AMD EPYC), summing to 4.8 min.", "r²SCAN+SOC single point with band energies, 3 runs (20 atoms, 36 k-points): from 4.2 min to 5.8 min (both of those: bands at 100 k-points) on 16 vCPUs (Intel Xeon), summing to 14 min.", "BoltzTraP2, band interpolation and Boltzmann transport, 3 runs (20 atoms, 24 bands): from 17 s (234 irreducible k-points) to 23 s (422 irreducible k-points) on 4 vCPUs (AMD EPYC), summing to 60 s.", "Together these used 5.4 vCPU-hours."]}}